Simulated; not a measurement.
{"property": "binding energies and charge levels of a defect pair", "host": "bulk 2H-MoS₂", "formula": "MoS2", "space_group": "P6_3/mmc", "defect": "F on a site of S next to Nb on a site of Mo", "symbol": "F_S–Nb_Mo", "method": "The defects' values and the gaps are calculated by DFT, and not measured. The main ones are the hybrid HSE06's, with r²SCAN's beside them where those were obtained. The program is the DFT code, a plane-wave PAW code, at 420 eV, with one mean-value k-point in each supercell. In every functional the cell is held at the measured lattice, and the host's sites and the distances between them are r²SCAN's. At each charge r²SCAN relaxed many starts in the small cell (sites, bonds made or broken, spins and random moves), and the best of those in the main cell. HSE06 then relaxed the best few at the charges that might be stable, with further starts where a carrier might settle on one atom. Charged cells have Kumagai and Oba's correction (Phys. Rev. B 89, 195205), by our own code, with the static permittivity. Band edges are the perfect crystal's in the same functional, a hybrid's from a coarse mesh plus r²SCAN's change to a fine one, and they aren't shifted to the measured gap. As a check of the size, r²SCAN's lowest structures were relaxed again in the large cell. There is no spin–orbit coupling, dispersion term or vibrational energy. Each run's spin is collinear and fixed. Open shells with no net spin were tried only on dangling bonds in a covalent crystal, or where some moments had turned over by themselves. Holes on separate anions were mostly tried only with parallel spins, so their net spin is undecided.", "known_error": "Against 60 measured levels of pairs, most of them in Si and none a deep one in an oxide, this method's HSE06 missed by 0.09 eV on average and by at most 0.42, so close levels or spins may be in the wrong order, and 14 of the 60 came out metastable or at or beyond a band's edge. Against 18 measured binding energies HSE06 missed by 0.21 eV on average and by at most 0.74, nearly always binding too strongly. Other functionals' values weren't checked against measurements. Levels in wide-gap oxides and nitrides are probably less sure, since they move with the share of exact exchange. The large cell moved about 95% of r²SCAN's levels and bindings by 0.09 eV or less, though it tends to move a layered host's further. Searching 61 defects again, with three times the random moves, found a lower state in HSE06 for 5 of them, by 0.2 to 0.5 eV, and at 7 of 183 stable charges.", "definitions": "The two parts are nearest neighbours of their kinds of site, and an interstitial lies beside its partner or on an atom beside it. A binding energy is the separate parts' energy less the pair's, so it's positive where they attract. At a fixed charge the parts share it in the cheapest way that their counted states allow, which may leave a hole (h⁺) or an electron (e⁻) to the crystal. At a given Fermi level each has its own stable charge, and electrons come and go at that level. A neutral defect is the lowest of its neutral state and its charged ones with their carriers given to the crystal, at the band's edge or self-trapped. Each charge has the lowest sites, shape and spin that were found for it, so a level may join states on unlike sites. Levels are thermodynamic. Stable charges, structures and unlabelled values are HSE06's. A level at or just beyond an edge is of a localised state, and may lie inside the real gap, above all where HSE06's is too narrow. Another functional's values are for the same charges, from its own valence band, and may lie outside its own gap. They're left out where no such state was obtained in it, or its lowest isn't counted. A state isn't counted if a carrier has over 30% of its weight spread on the far half of the atoms, so shallow, hydrogen-like levels are missing, and such a donor or acceptor shows as charged across the gap. Nor is one in which the host breaks down at an extreme charge, by joining its anions with more holes than the parts bring or by further atoms leaving their sites, though most that have a milder charge's shape do count, as do most pairs with v_O at +2. Such states weren't searched in full. A state's energy is its cell's less the perfect cell's, with its electrons exchanged at the valence band's top and no reservoir for its atoms. Its nearest atoms are in Å from its middle. An atom's moment is the spin in its share of the cell, which can be a neighbour's dangling bond's. A small v is a vacancy.", "notes_with_values_in_HSE06_unless_they_name_another_method": ["Some of these results are doubtful; see the notes after them."], "band_gap_eV": {"HSE06": 1.44, "r2SCAN": 1.0}, "binding_energies": {"at_fixed_charge": [{"reaction": "F_S(+1) + Nb_Mo(-1) → F_S–Nb_Mo(0)", "binding_eV": {"HSE06": 0.86, "r2SCAN": 0.8, "r2SCAN_in_the_large_cell": 0.74}}, {"reaction": "F_S(0) + Nb_Mo(-1) → F_S–Nb_Mo(-1)", "binding_eV": {"HSE06": 0.36, "r2SCAN": 0.33, "r2SCAN_in_the_large_cell": 0.33}}], "by_fermi_level_in_HSE06": [{"fermi_level": "the valence band's top", "reaction": "F_S(+1) + Nb_Mo(-1) → F_S–Nb_Mo(0)", "binding_eV": {"HSE06": 0.86}}, {"fermi_level": "mid-gap", "reaction": "F_S(0) + Nb_Mo(-1) → F_S–Nb_Mo(0) + e⁻", "binding_eV": {"HSE06": 0.69}}, {"fermi_level": "the conduction band's bottom", "reaction": "F_S(-1) + Nb_Mo(-1) → F_S–Nb_Mo(-1) + e⁻", "binding_eV": {"HSE06": 0.29}}], "between_neutral_defects_in_HSE06": {"binding_eV": {"HSE06": 1.41}, "with_their_carriers_in_the_crystal": ["Nb_Mo(-1)"]}, "further_apart_in_r2SCAN": {"charge": 0, "about": "Some pairings beyond nearest neighbours, on the nearest pair's kinds of site, each relaxed once at its spin, with no search. A negative energy means that it's bound more strongly.", "pairings": [{"sites_apart_Å": 3.98, "energy_above_the_nearest_pair_eV": {"r2SCAN": 0.38}}, {"sites_apart_Å": 4.61, "energy_above_the_nearest_pair_eV": {"r2SCAN": 0.64}}, {"sites_apart_Å": 5.08, "energy_above_the_nearest_pair_eV": {"r2SCAN": 0.37}}, {"sites_apart_Å": 5.08, "energy_above_the_nearest_pair_eV": {"r2SCAN": 0.39}}]}}, "stable_charges_in_HSE06": [0, -1], "charge_transition_levels": [{"transition": "(0/-1)", "above_valence_band_eV": {"HSE06": 1.06, "r2SCAN": 0.91, "r2SCAN_in_the_large_cell": 0.87}, "below_conduction_band_in_HSE06_eV": 0.38}], "parts_alone": {"F_S": {"stable_charges_in_HSE06": [1, 0, -1], "charge_transition_levels": [{"transition": "(+1/0)", "above_valence_band_eV": {"HSE06": 0.56, "r2SCAN": 0.44, "r2SCAN_in_the_large_cell": 0.47}, "below_conduction_band_in_HSE06_eV": 0.88}, {"transition": "(0/-1)", "above_valence_band_eV": {"HSE06": 1.36, "r2SCAN": 1.05, "r2SCAN_in_the_large_cell": 1.04}, "below_conduction_band_in_HSE06_eV": 0.07}]}, "Nb_Mo": {"stable_charges_in_HSE06": [-1], "charge_transition_levels": []}}, "states": [{"method": "HSE06", "charge": 0, "stable_for_fermi_levels_eV": [0.0, 1.06], "net_spin_μB": 0, "structure": "One F lies 0.34 Å from a 3-fold site of S, with 2 Mo at 2.20 Å, 1 Nb at 2.21 Å and 1 S at 2.79 Å. One Nb lies on a 6-fold site of Mo, with 1 F at 2.21 Å and 5 S at 2.41 to 2.43 Å. Those two atoms are 2.21 Å apart.", "energy_eV": {"HSE06": 498.514}, "of_which_Kumagai_Oba_correction_eV": 0, "nearest_atoms": ["F -0.80 -0.46 0.61", "Nb 0.80 0.46 -0.61", "Mo -0.79 -2.28 -0.62", "Mo -2.37 0.46 -0.62", "S 0.82 2.32 -2.15", "S 2.42 -0.45 -2.15", "S 2.39 -0.47 0.96", "S 0.79 2.31 0.96", "S -0.81 -0.47 -2.18", "S -3.92 -0.45 0.94", "S -2.35 -3.17 0.94", "S 0.79 -3.17 0.93", "S -2.36 2.27 0.93", "Mo -0.80 3.20 -0.60", "Mo 2.38 -2.29 -0.60", "Mo 2.39 3.22 -0.58", "Mo 3.98 0.47 -0.58"]}, {"method": "HSE06", "charge": -1, "stable_for_fermi_levels_eV": [1.06, 1.44], "net_spin_μB": 1, "structure": "One F lies 0.37 Å from a 3-fold site of S, with 2 Mo at 2.13 to 2.68 Å and 1 Nb at 2.15 Å. One Nb lies on a 6-fold site of Mo, with 1 F at 2.15 Å and 5 S at 2.42 to 2.43 Å. Those two atoms are 2.15 Å apart. Its largest moments, in μB, are 0.85 on Mo.", "energy_eV": {"HSE06": 499.569}, "of_which_Kumagai_Oba_correction_eV": 0.194, "nearest_atoms": ["F -0.79 -0.31 0.65", "Nb 0.79 0.31 -0.65", "Mo -2.34 0.32 -0.67", "S 0.83 2.15 -2.22", "S 2.41 -0.63 0.89", "S 0.81 2.18 0.89", "S -0.79 -0.64 -2.22", "S 2.42 -0.60 -2.21", "Mo -0.76 -2.55 -0.82", "S -2.35 2.15 0.86", "S -3.90 -0.61 0.87", "Mo -0.78 3.06 -0.68", "Mo 2.41 -2.45 -0.68", "Mo 2.41 3.07 -0.67", "Mo 4.00 0.31 -0.66"]}, {"method": "HSE06", "charge": -2, "stable_for_fermi_levels_eV": null, "net_spin_μB": 0, "structure": "One F lies 0.49 Å from a 3-fold site of S, with 1 Nb at 2.13 Å and 1 Mo at 2.15 Å. One Nb lies on a 6-fold site of Mo, with 1 F at 2.13 Å, 5 S at 2.42 to 2.44 Å and 1 Mo at 3.09 Å. Those two atoms are 2.13 Å apart.", "energy_eV": {"HSE06": 501.431}, "of_which_Kumagai_Oba_correction_eV": 0.662}], "search": {"charges_tried": [-4, -3, -2, -1, 0, 1, 2], "r2SCAN_relaxations_in_the_small_cell": 235, "r2SCAN_relaxations_in_the_main_cell": 18, "HSE06_relaxations": 3}, "host_crystal": {"lattice": "measured (Physical Review B 65, 0921051, 2002), with the atoms relaxed in r²SCAN", "primitive_cell_Å": ["3.1690 0.0000 0.0000", "-1.5845 2.7444 0.0000", "0.0000 0.0000 12.3240"], "atoms_Å": ["Mo 0.0000 1.8296 3.0810", "Mo 1.5845 0.9148 9.2430", "S 0.0000 1.8296 7.6898", "S 1.5845 0.9148 4.6342", "S 1.5845 0.9148 1.5278", "S 0.0000 1.8296 10.7962"], "static_permittivity_in_r2SCAN_xx_yy_zz": [14.9, 14.9, 6.0], "supercells": {"small": {"atoms": 72, "nearest_image_Å": 11}, "main": {"atoms": 120, "nearest_image_Å": 12.7, "matrix": [[4, 0, 0], [0, -1, -1], [3, 5, 0]], "k_point": [0.23, 0.27, 0.25]}, "large": {"atoms": 240, "nearest_image_Å": 17.6}}}, "notes_on_the_results": {"notes_with_values_in_HSE06_unless_they_name_another_method": ["Nb_Mo(0) has a state whose carrier is too diffuse for this cell (33% of it is on the far half of the atoms), which isn't counted. As the cell gives it, it would be stable by up to 0.09 eV, so a level near that band may be missing."]}, "run_times": ["search of many r²SCAN relaxations, four at a time, in the small cell, 11 runs (72 atoms): 621 to 2,135 s each on 16 vCPUs (AMD EPYC).", "r²SCAN relaxation, in the main cell, 25 runs: 56 to 336 s each on 8 vCPUs (AMD EPYC, Intel Xeon).", "HSE06 band edges, in the primitive cell (6 atoms): 14 s on 32 vCPUs (AMD EPYC).", "r²SCAN band edges, in the primitive cell, 2 runs (6 atoms): 10 s each on 32 vCPUs (AMD EPYC).", "HSE06 relaxation, in the main cell, 4 runs: 6 to 13 s each on one H100.", "r²SCAN relaxation, in the large cell: 50 s on 32 vCPUs (AMD EPYC).", "r²SCAN relaxation, in the large cell, 2 runs: 5 to 9 s each on one H100."]}